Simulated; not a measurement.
{"formula": "La3Te2S", "space_group": "C2/m", "property": "Bader charges", "method": {"name": "r²SCAN+rVV10, with Bader's analysis of the density", "program": "our DFT code", "known_error": "In our tests on over 100 crystals, our DFT code's and VASP's mean charges of an element differed by 0.01 e in the median, and by about 0.3 e at most, in perchlorates, where our DFT code's match a calculation with all the electrons."}, "notes": ["Sites are numbered by element in the order of the structure's list, and are given only where an element's atoms differ by 0.05 e or more.", "A Bader charge is not an oxidation state: in a salt it's usually smaller, and in an alloy it also counts how the atoms share the space.", "Our own script averages the atoms' charges, and gives any maximum of the density on a bond between two like atoms of a non-metal or metalloid to those atoms.", "Electrons between the atoms, as in an electride, count as an atom's unless the density has a maximum there.", "The values leave out spin–orbit coupling."], "values": {"mean_charges_e": {"La": 1.49, "Te": -1.41, "S": -1.66}, "charges_of_unlike_sites_e": {"Te1": -1.39, "Te2": -1.5, "Te3": -1.38}, "mean_basin_volumes_Å3": {"La": 24.3, "Te": 41.4, "S": 29.3}}, "structure": {"cell": {"a": 7.638, "b": 13.223, "c": 7.753, "beta": 109.18}, "sites": [["La", "4i", 0.2178, 0, 0.7161], ["La", "8j", 0.2485, 0.1766, 0.2783], ["Te", "2a", 0, 0, 0], ["Te", "2d", 0, 0.5, 0.5], ["Te", "4g", 0, 0.3408, 0], ["S", "4h", 0, 0.1682, 0.5]], "relaxed_in": "r²SCAN+rVV10", "starting_structure": "a calculated one from the Alexandria database"}, "ground_state": {"method": "r²SCAN+rVV10", "program": "our DFT code", "energy_above_hull_meV_per_atom": 24, "magnetic_order": "none"}, "run_times": {"this_property": ["Our DFT code, r²SCAN+rVV10 single point with Bader charges (12 atoms, 256 k-points): 22 s on 16 vCPUs (AMD EPYC)."]}}